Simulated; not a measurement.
{"title": "A matched pair for the selective deposition of Mo: MoOCl₄, with no inhibitor, on oxidised Cu and on SiO₂", "precursor": "MoOCl₄ [tetrachlorooxomolybdenum]", "co-reactant": "H₂ [hydrogen]", "series": ["Selective deposition: MoOCl₄ [tetrachlorooxomolybdenum], with no inhibitor, on two surfaces. The first is each member in turn, and the second is amorphous SiO₂ with 4.1 OH per nm²", "Selective deposition: each precursor, with no inhibitor, on two surfaces. The first is Cu₂O(100) with 5.6 bridging OH per nm² (a model of copper's native oxide), and the second is amorphous SiO₂ with 4.1 OH per nm²"], "method": "Plane-wave PAW DFT, on periodic slabs. Learned potentials quenched any glass and proposed the poses and paths, and r²SCAN+rVV10 refined the lowest, so it gives the structures, bond lengths and charges. The other functionals' energies are single points on those structures, with hybrids only where the slab has a gap. A lower pose or path may exist, and only a few sorts of first reaction were searched.", "known_errors": "Such calculations failed our test of whether they predict a measured selectivity. A kinetic rule, which we fixed beforehand, turned their energies into a call of growth on one surface, on the other, or with no selectivity. It was right for 22 of 50 published cases (44%), where always saying “no selectivity” is right for 25. Of the 25 selective cases it got 6 and had 3 backwards, and it called 9 of the other 25 selective. Where all the functionals agreed it was right for 19 of 38. On 24 further cases it got 11, as does that same guess. This tests the slabs, the energies and that rule together, and says nothing of any one energy's accuracy. The simpler comparisons of rates that are given here weren't tested themselves, and neither they nor the methods' agreement should be read as a forecast of whether or where a film grows. Each surface is one small, ideal patch, which is taken to stay as it is. A rate is that of the most reactive site that was found, however scarce, so a face with few such sites can seem as reactive as one with many. Steps, grain boundaries, dirt, later reactions, the precursor's decomposition in the gas and the growth of nuclei are left out, so a ratio of first steps' rates isn't a film's selectivity. This method's transition states missed our check against measurements: r²SCAN+rVV10 put 18 of 19, mostly of small molecules on silicon and metals, lower against the gas than experiments do, and was off by 0.38 eV on average (76% of their mean size, or 3.7 decades in a rate at 250 °C), and rev-vdW-DF2 by 0.30 eV (59%). A second check judged r²SCAN+rVV10's mean errors by pass marks that we fixed beforehand. Its measurements are mostly of small molecules, and its desorptions mostly of weakly bound ones, near 200 K. The 55 free-energy barriers to desorption from metals were 22% off, mostly too high, which passes, but is no better than guessing one value for all (rev-vdW-DF2 was 30% off, mostly too low, and misses). Without Au and Ag r²SCAN+rVV10's error is 32%, which would miss. The 31 on bare oxides and graphite were 18% off, which passes (rev-vdW-DF2 was 29% off, and misses). The 20 prefactors of desorption were 1.5 decades off, mostly too high, which only just passes, but is no better than guessing one value for all. The 16 free-energy barriers to a first reaction on metals were 26% off, mostly too low, which misses (rev-vdW-DF2 was 26% off, mostly too low, and misses). The 14 free-energy barriers to a layer's decomposition on metals were 51% off, mostly too high, which misses, and is no better than guessing one value for all (rev-vdW-DF2 was 50% off, and misses). The worst was four times too high, in a perfect layer that left its fragments no free site, and 3 more layers gave no value. The 10 chances that a precursor reacts at a collision were 4.2 decades off, too high in 8, which misses, and is no better than guessing one value for all (rev-vdW-DF2 was 4.0 decades off, too high in 8, and misses). About half of those references are our estimates from the dose that saturates a face, whereas the calculation is for its best site. The 12 chances that H₂ or CH₄ reacts at a collision with a metal were 1.6 decades off, too high in 12, which passes (rev-vdW-DF2 was 1.0 decades off, too high in 10, and passes). The 43 full layers' densities were 27% off, which misses. On metals the outcome was right for 42 of 43 molecules that react on heating, and 18 of 27 that leave whole, which misses. Another 5 of its slowest cases hadn't ended. No rate was checked for a precursor of Mo, Ru or Hf, on a native oxide, or for any precursor on a layer. The SiO₂ slab isn't in its lowest form. The values here count from the slab as it was prepared, unless they say otherwise.", "definitions": "Energies are electronic ones, in eV, with no zero-point term. A binding energy, a top and a reaction energy count from the surface and the molecule apart, and are negative where they lie lower. A reaction's top is its highest saddle, or what stands in for one, and its products may lie higher still. Its barrier is that top above the whole molecule's bound state, as it's given. No barrier was searched between that state and the gas or a path's start, so the desorption barrier is taken as the binding's size. A reaction's values are those of the site where its path was followed, and its product may lie lower at another. A table of the fastest reaction's rates takes each method's own fastest at each temperature. A star marks what is bound to the surface, and ·H a molecule or ligand that has taken up a hydrogen.", "rates": {"about": "Rates are by transition-state theory, from each named method's energies on r²SCAN+rVV10's structures, with a value for each temperature. The spread is the range of the methods' logarithms. rev-vdW-DF2 and optB88-vdW are close kin, so their agreement shows little. Gases are ideal, with their translation, rigid rotation, symmetry number and spin. Calculated vibrations are r²SCAN+rVV10's harmonic ones, of the whole molecule and of the surface's light atoms that it engages. A small imaginary one counts as real, and any under 50 cm⁻¹ is raised to that. Estimated vibrations come from a rule of ours, which turns a gas's rigid motions into soft vibrations and is fitted to calculated ones, so their prefactors are only typical ones. On 919 calculated states, most of them outside that fit, it misses the free energy's thermal part by 12% on average (about 13-fold in a rate at 280 °C), and by far more with bulky ligands, so it's shifted to match a like calculated state where there is one. Where H₂ meets a precursor's fragment, the estimate for a top or an added product is instead the median of the like calculated ones, which misses those by 7% on average. Every site is taken to cover 0.2 nm², to match the calculated one, to ignore its neighbours and to trap each molecule that strikes it while it's empty. Desorption follows from that by detailed balance. “At once” marks a constant over kT/h, about 10¹³ s⁻¹, where this theory fails and no spread is given. A reaction's rate is how fast an unreacted site is converted for good, if that were its only reaction. A product can fall back until its by-product leaves, or until a further step uses it up, which is assumed to take a second. Only the time that a site spends unreacted is counted, so a rate can exceed that step's. The rate includes the wait for a molecule, so it can't exceed the collisions, and methods that all reach that limit may still differ on the barrier. Tunnelling, other conformers and a weakly bound molecule's free gliding are left out, so the spread isn't the whole error. These are single steps on an ideal face, and not rates of growth.", "celsius": [250, 400, 550], "pressures_Pa": {"precursor": 10, "co-reactant": 100}}, "surfaces": {"oxidised Cu": {"is": "Cu₂O(100) with 5.6 bridging OH per nm² (a model of copper's native oxide)", "note": "A real native oxide is disordered, can have Cu(II) at its top, and has the metal beneath it. This slab has none of those, and no Cu that lacks a bond.", "slab's_band_edges_from_the_vacuum_eV": {"r²SCAN+rVV10": {"highest_filled": -4.15, "lowest_empty": -3.0}, "HSE06-D3(BJ)": {"highest_filled": -4.9, "lowest_empty": -2.5}}}, "SiO₂": {"is": "amorphous SiO₂ with 4.1 OH per nm²", "note": "This is one patch of 1.5 nm² of one glass, whose sites differ from each other and from other patches'. It has strained small rings, and hollows about 5 Å deep.", "slab's_band_edges_from_the_vacuum_eV": {"r²SCAN+rVV10": {"highest_filled": -8.15, "lowest_empty": -1.93}, "HSE06-D3(BJ)": {"highest_filled": -9.09, "lowest_empty": -1.75}}}}, "precursor_on_the_clean_surfaces": {"oxidised Cu": {"cell": "1.43 nm², 120 atoms before the gas, 1×1 k-points and 540 eV", "whole_molecule": {"held_by": "1 bond between its Mo and the face's O and 5 hydrogen bonds between its Cl and the face's H", "shortest_distances_Å": {"its Mo to the face's O": 2.37, "its Cl to the face's H": 2.27}, "its_most_stretched_bond": "Mo–Cl, by 6%", "bader_charge_of_the_bound_molecule_e": -0.87, "binding_energy_eV": {"r²SCAN+rVV10": -2.82, "rev-vdW-DF2": -2.07, "optB88-vdW": -2.34, "HSE06-D3(BJ)": -2.78, "spread": "0.75 eV (27%)"}, "vibrations": "calculated", "desorption": {"log10_prefactor_per_second_at_400_C": 16.8, "log10_rate_constant_per_second": {"r²SCAN+rVV10": [-9.1, -3.3, 0.3], "rev-vdW-DF2": [-1.9, 2.3, 4.9], "optB88-vdW": [-4.4, 0.4, 3.3], "HSE06-D3(BJ)": [-8.6, -2.9, 0.6], "spread": [7.2, 5.6, 4.6]}}}, "fastest_reaction_by_r²SCAN+rVV10_at_400_C": {"equation": "O–H* + MoOCl₄ → O–MoOCl₃* + HCl", "doubts": ["Some of these results are doubtful; see the notes after them."], "sort": "exchange of its Cl with the face's O–H", "lengths_at_its_top_Å": {"O–H, parting": 1.05, "H–Cl, forming": 1.75, "Mo–O, forming": 2.1}, "barrier_eV": {"r²SCAN+rVV10": 0.61, "rev-vdW-DF2": 0.63, "optB88-vdW": 0.65, "HSE06-D3(BJ)": 0.72, "spread": "0.11 eV (18%)"}, "top_eV": {"r²SCAN+rVV10": -2.22, "rev-vdW-DF2": -1.45, "optB88-vdW": -1.68, "HSE06-D3(BJ)": -2.06, "spread": "0.77 eV (35%)"}, "reaction_energy_with_the_by_product_in_the_gas_eV": {"r²SCAN+rVV10": -1.97, "rev-vdW-DF2": -1.37, "optB88-vdW": -1.56, "HSE06-D3(BJ)": -1.87, "spread": "0.60 eV (30%)"}, "desorption_barrier_of_the_by_product_eV": {"r²SCAN+rVV10": 0.3, "rev-vdW-DF2": 0.13, "optB88-vdW": 0.19, "HSE06-D3(BJ)": 0.22, "spread": "0.17 eV (57%)"}, "vibrations": "calculated and estimated", "log10_prefactor_per_second_at_400_C": 12.5, "notes_on_the_results": {"doubts": ["The total spin changes on its way, and that crossing wasn't calculated."]}}, "log10_rate_of_the_fastest_reaction_per_site_per_second": {"r²SCAN+rVV10": [4.2, 4.1, 4.1], "rev-vdW-DF2": [4.2, 4.1, 4.1], "optB88-vdW": [4.2, 4.1, 4.1], "HSE06-D3(BJ)": [4.2, 4.1, 4.1], "spread": [0.0, 0.0, 0.0]}, "other_reactions": [{"equation": "MoOCl₄ → MoOCl₃* + Cl*", "doubts": ["Some of these results are doubtful; see the notes after them."], "r²SCAN+rVV10": {"top_eV": -2.28, "reaction_energy_eV": -2.33}, "notes_on_the_results": {"doubts": ["At 400 °C its product mostly falls back.", "The total spin changes on its way, and that crossing wasn't calculated."]}}], "notes_on_the_results": {"doubts": ["In r²SCAN+rVV10 both the bound molecule and the face have gained spin, so an electron has probably moved between them, and the binding includes that."]}}, "SiO₂": {"cell": "1.45 nm², 101 atoms before the gas, 1×1 k-points and 540 eV", "whole_molecule": {"held_by": "1 bond between its Mo and the face's O and 1 hydrogen bond between its Cl and the face's H", "shortest_distances_Å": {"its Mo to the face's O": 2.42, "its Cl to the face's H": 2.36}, "its_most_stretched_bond": "Mo–Cl, by 4%", "bader_charge_of_the_bound_molecule_e": -0.02, "binding_energy_eV": {"r²SCAN+rVV10": -0.96, "rev-vdW-DF2": -0.78, "optB88-vdW": -0.95, "HSE06-D3(BJ)": -0.97, "ωB97M-V": -0.99, "spread": "0.21 eV (22%)"}, "vibrations": "calculated", "desorption": {"log10_prefactor_per_second_at_400_C": 17.2, "log10_rate_constant_per_second": {"r²SCAN+rVV10": [9.2, 11.0, 12.1], "rev-vdW-DF2": [10.9, 12.3, 13.2], "optB88-vdW": [9.3, 11.0, 12.1], "HSE06-D3(BJ)": [9.0, 10.9, 12.0], "ωB97M-V": [8.9, 10.7, 11.9], "spread": [2.0, 1.6, 1.3]}}}, "fastest_reaction_by_r²SCAN+rVV10_at_400_C": {"equation": "O–H* + MoOCl₄ → O–MoOCl₃* + HCl", "doubts": ["Some of these results are doubtful; see the notes after them."], "sort": "exchange of its Cl with the face's O–H", "lengths_at_its_top_Å": {"O–Mo, forming": 3.18}, "barrier_eV": {"r²SCAN+rVV10": 0.66, "rev-vdW-DF2": 0.58, "optB88-vdW": 0.61, "HSE06-D3(BJ)": 0.63, "ωB97M-V": 0.68, "spread": "0.10 eV (15%)"}, "top_eV": {"r²SCAN+rVV10": -0.3, "rev-vdW-DF2": -0.2, "optB88-vdW": -0.33, "HSE06-D3(BJ)": -0.34, "ωB97M-V": -0.31, "spread": "0.14 eV (47%)"}, "reaction_energy_with_the_by_product_in_the_gas_eV": {"r²SCAN+rVV10": 0.03, "rev-vdW-DF2": 0.08, "optB88-vdW": -0.03, "HSE06-D3(BJ)": -0.04, "ωB97M-V": -0.06, "spread": "0.14 eV"}, "the_same_with_the_product_settled_to_a_lower_form_which_the_rates_do_not_use_eV": {"r²SCAN+rVV10": -0.5, "rev-vdW-DF2": -0.35, "optB88-vdW": -0.5, "HSE06-D3(BJ)": -0.54, "ωB97M-V": -0.63, "spread": "0.28 eV (56%)"}, "desorption_barrier_of_the_by_product_eV": {"r²SCAN+rVV10": 0.5, "rev-vdW-DF2": 0.4, "optB88-vdW": 0.44, "HSE06-D3(BJ)": 0.42, "ωB97M-V": 0.36, "spread": "0.14 eV (28%)"}, "vibrations": "calculated", "log10_prefactor_per_second_at_400_C": 13.0, "notes_on_the_results": {"doubts": ["Its top is that of an earlier step, on the one way that DFT traced back from its path's start, and another way might be lower."]}}, "log10_rate_of_the_fastest_reaction_per_site_per_second": {"r²SCAN+rVV10": [1.4, 1.0, 0.8], "rev-vdW-DF2": [0.5, 0.3, 0.2], "optB88-vdW": [1.8, 1.3, 1.0], "HSE06-D3(BJ)": [1.9, 1.4, 1.1], "ωB97M-V": [1.6, 1.1, 0.9], "spread": [1.4, 1.1, 0.9]}, "other_reactions": [{"equation": "O–H* + MoOCl₄ → O–MoCl₄(OH)*", "doubts": ["Some of these results are doubtful; see the notes after them."], "r²SCAN+rVV10": {"top_eV": -0.11, "reaction_energy_eV": -0.13}, "notes_on_the_results": {"doubts": ["At 400 °C its product mostly falls back.", "Its product is only a shoulder just past the saddle, and no settled form of it was found."]}}]}}, "co_reactant_on_the_clean_surface": {"oxidised Cu": {"cell": "1.43 nm², 120 atoms before the gas, 1×1 k-points and 540 eV", "whole_molecule": {"held_by": "no bond or hydrogen bond, going by distances", "shortest_distances_Å": {"its H to the face's Cu": 3.04}, "bader_charge_of_the_bound_molecule_e": -0.01, "binding_energy_eV": {"r²SCAN+rVV10": -0.09, "rev-vdW-DF2": -0.07, "optB88-vdW": -0.09, "HSE06-D3(BJ)": -0.1, "spread": "0.03 eV"}, "vibrations": "calculated", "desorption": {"log10_prefactor_per_second_at_400_C": 12.0, "log10_rate_constant_per_second": {"r²SCAN+rVV10": [12.3, 12.2, 12.2], "rev-vdW-DF2": [12.4, 12.4, 12.3], "optB88-vdW": [12.2, 12.2, 12.2], "HSE06-D3(BJ)": [12.1, 12.1, 12.1], "spread": [0.3, 0.3, 0.2]}}}, "fastest_reaction_by_r²SCAN+rVV10_at_400_C": {"equation": "OH* + H₂ → H* + H₂O", "sort": "condensation of its H–H with the face's O–H group", "lengths_at_its_top_Å": {"H–H, parting": 0.88, "H–O, forming": 1.52, "Cu–H, forming": 1.6}, "barrier_eV": {"r²SCAN+rVV10": 1.02, "rev-vdW-DF2": 1.06, "optB88-vdW": 1.12, "HSE06-D3(BJ)": 1.07, "spread": "0.10 eV (10%)"}, "reaction_energy_with_the_by_product_in_the_gas_eV": {"r²SCAN+rVV10": 0.1, "rev-vdW-DF2": 0.08, "optB88-vdW": 0.18, "HSE06-D3(BJ)": 0.02, "spread": "0.16 eV (160%)"}, "desorption_barrier_of_the_by_product_eV": "The products lie under 0.1 eV higher apart than where the path ended, which may be a strained state.", "vibrations": "calculated", "log10_prefactor_per_second_at_400_C": 10.4}, "log10_rate_of_the_fastest_reaction_per_site_per_second": {"r²SCAN+rVV10": [-5.2, -3.1, -1.7], "rev-vdW-DF2": [-5.8, -3.5, -2.1], "optB88-vdW": [-6.1, -3.8, -2.3], "HSE06-D3(BJ)": [-5.5, -3.3, -2.0], "spread": [0.9, 0.7, 0.6]}, "other_reactions": [{"equation": "H₂ → H* + H*", "doubts": ["Some of these results are doubtful; see the notes after them."], "notes_on_the_results": {"doubts": ["At 400 °C its product mostly falls back.", "A stretch of its way has no located saddle, and a higher one may lie there.", "A path with a saddle 0.29 eV lower was passed over, for its poorer product or its other stages."]}}]}}, "co_reactant_on_what_the_precursor_leaves_at_250_C": {"oxidised Cu": {"the_fragment": "It's the product of O–H* + MoOCl₄ → O–MoOCl₃* + HCl. The fragment is taken as given. By r²SCAN+rVV10 at 250 °C and 10 Pa it forms at 10^4.2 s⁻¹ for each site. That first reaction has doubts of its own. An atom that is called the face's may be the fragment's.", "cell": "1.43 nm², 124 atoms before the gas, 1×1 k-points and 540 eV", "doubts": ["Some of these results are doubtful; see the notes after them."], "whole_molecule": {"held_by": "no bond or hydrogen bond, going by distances", "shortest_distances_Å": {"its H to the face's H": 2.21}, "bader_charge_of_the_bound_molecule_e": 0.0, "binding_energy_eV": {"r²SCAN+rVV10": -0.1, "rev-vdW-DF2": -0.09, "optB88-vdW": -0.12, "HSE06-D3(BJ)": -0.12, "spread": "0.03 eV (30%)"}, "vibrations": "calculated", "desorption": {"log10_prefactor_per_second_at_400_C": 12.1, "log10_rate_constant_per_second": {"r²SCAN+rVV10": [12.2, 12.2, 12.2], "rev-vdW-DF2": [12.3, 12.3, 12.2], "optB88-vdW": [12.0, 12.1, 12.1], "HSE06-D3(BJ)": [12.0, 12.1, 12.1], "spread": [0.3, 0.2, 0.1]}}}, "fastest_reaction_by_r²SCAN+rVV10_at_400_C": {"equation": "MoOCl₃* + H₂ → MoHOCl₂* + HCl", "sort": "transfer of its hydrogen to the fragment's Cl", "lengths_at_its_top_Å": {"H–H, parting": 1.15, "H–Cl, forming": 1.44, "Mo–H, forming": 1.79}, "barrier_eV": {"r²SCAN+rVV10": 1.08, "rev-vdW-DF2": 1.05, "optB88-vdW": 1.09, "HSE06-D3(BJ)": 0.98, "spread": "0.11 eV (10%)"}, "top_eV": {"r²SCAN+rVV10": 0.98, "rev-vdW-DF2": 0.96, "optB88-vdW": 0.97, "HSE06-D3(BJ)": 0.85, "spread": "0.13 eV (13%)"}, "reaction_energy_with_the_by_product_in_the_gas_eV": {"r²SCAN+rVV10": 1.3, "rev-vdW-DF2": 1.22, "optB88-vdW": 1.28, "HSE06-D3(BJ)": 1.19, "spread": "0.11 eV (8%)"}, "desorption_barrier_of_the_by_product_eV": {"r²SCAN+rVV10": 0.33, "rev-vdW-DF2": 0.28, "optB88-vdW": 0.35, "HSE06-D3(BJ)": 0.41, "spread": "0.13 eV (39%)"}, "vibrations": "calculated", "log10_prefactor_per_second_at_400_C": 9.6}, "log10_rate_of_the_fastest_reaction_per_site_per_second": {"r²SCAN+rVV10": [-6.4, -4.1, -2.7], "rev-vdW-DF2": [-6.0, -3.8, -2.5], "optB88-vdW": [-6.3, -4.0, -2.6], "HSE06-D3(BJ)": [-5.3, -3.2, -1.9], "spread": [1.1, 0.9, 0.8]}, "other_reactions": [{"equation": "MoOCl₃* + H₂ → MoHCl₃(OH)*", "r²SCAN+rVV10": {"top_eV": 1.49, "reaction_energy_eV": 0.66}, "notes_on_the_results": {"doubts": ["At 400 °C its product mostly falls back."]}}], "notes_on_the_results": {"doubts": ["D3's coefficients for Mo switch near these structures, by a step of about 0.12 eV for each such atom, so HSE06-D3(BJ)'s values are less sure."]}}, "SiO₂": {"the_fragment": "It's the product of O–H* + MoOCl₄ → O–MoOCl₃* + HCl. The fragment is taken as given. By r²SCAN+rVV10 at 250 °C and 10 Pa it forms at 10^1.4 s⁻¹ for each site. That first reaction has doubts of its own. An atom that is called the face's may be the fragment's.", "cell": "1.45 nm², 105 atoms before the gas, 1×1 k-points and 540 eV", "whole_molecule": {"held_by": "no bond or hydrogen bond, going by distances", "shortest_distances_Å": {"its H to the face's Cl": 3.47}, "bader_charge_of_the_bound_molecule_e": 0.0, "binding_energy_eV": {"r²SCAN+rVV10": -0.02, "rev-vdW-DF2": -0.02, "optB88-vdW": -0.03, "HSE06-D3(BJ)": -0.04, "ωB97M-V": -0.03, "spread": "0.02 eV"}, "vibrations": "calculated", "desorption": {"log10_prefactor_per_second_at_400_C": 11.1, "log10_rate_constant_per_second": {"r²SCAN+rVV10": [12.0, 11.8, 11.6], "rev-vdW-DF2": [11.9, 11.8, 11.6], "optB88-vdW": [11.9, 11.7, 11.6], "HSE06-D3(BJ)": [11.8, 11.7, 11.5], "ωB97M-V": [11.9, 11.7, 11.6], "spread": [0.2, 0.1, 0.1]}}}, "fastest_reaction_by_r²SCAN+rVV10_at_400_C": {"equation": "MoOCl₃* + H₂ → MoHOCl₂* + HCl", "sort": "transfer of its hydrogen to the fragment's Cl", "lengths_at_its_top_Å": {"H–H, parting": 0.79, "H–Cl, forming": 2.05, "Mo–H, forming": 2.06}, "barrier_eV": {"r²SCAN+rVV10": 1.24, "rev-vdW-DF2": 1.26, "optB88-vdW": 1.28, "HSE06-D3(BJ)": 1.26, "ωB97M-V": 1.21, "spread": "0.07 eV (6%)"}, "top_eV": {"r²SCAN+rVV10": 1.21, "rev-vdW-DF2": 1.24, "optB88-vdW": 1.25, "HSE06-D3(BJ)": 1.22, "ωB97M-V": 1.18, "spread": "0.07 eV (6%)"}, "reaction_energy_with_the_by_product_in_the_gas_eV": {"r²SCAN+rVV10": 1.04, "rev-vdW-DF2": 1.02, "optB88-vdW": 1.09, "HSE06-D3(BJ)": 0.84, "ωB97M-V": 0.74, "spread": "0.35 eV (34%)"}, "desorption_barrier_of_the_by_product_eV": {"r²SCAN+rVV10": 0.39, "rev-vdW-DF2": 0.35, "optB88-vdW": 0.45, "HSE06-D3(BJ)": 0.42, "ωB97M-V": 0.39, "spread": "0.10 eV (26%)"}, "vibrations": "calculated", "log10_prefactor_per_second_at_400_C": 8.9}, "log10_rate_of_the_fastest_reaction_per_site_per_second": {"r²SCAN+rVV10": [-8.8, -6.0, -4.2], "rev-vdW-DF2": [-9.0, -6.2, -4.3], "optB88-vdW": [-9.1, -6.2, -4.4], "HSE06-D3(BJ)": [-8.8, -6.0, -4.2], "ωB97M-V": [-8.5, -5.8, -4.0], "spread": [0.6, 0.4, 0.4]}, "other_reactions": [{"equation": "MoOCl₃* + H₂ → MoHCl₃(OH)*", "r²SCAN+rVV10": {"top_eV": 2.19, "reaction_energy_eV": 1.09}, "notes_on_the_results": {"doubts": ["At 400 °C its product mostly falls back."]}}]}}, "comparison": {"about": "These are calculated steps on ideal slabs, and no forecast of whether or where a film grows, even where the methods agree. A rule that we built on such steps called 22 of 50 published cases of selective deposition rightly (44%), where always saying “no selectivity” gets 25. What follows comes from the same states as the rates above. The precursor's uptake is how often an empty site gains it for at least a second. Where the bound molecule stays that long, every collision is assumed to count, less any that a calculated saddle before that state turns back. Otherwise it's the collisions times the chance of its likeliest reaction that leaves its central atom there. It has a range where a product can fall back or carry that atom off, or where the whole molecule, if it ignored its neighbours, would fill most sites but leaves within a second, as the further step that uses that state up takes a second or no time. Where r²SCAN+rVV10 has a by-product leave within that second, its calculated exit is the further step, and gives no range.", "log10_of_the_precursor's_uptake_on_oxidised Cu_over_that_on_SiO₂": {"r²SCAN+rVV10": [2.7, 3.1, 3.3], "rev-vdW-DF2": [3.6, 3.8, 3.8], "optB88-vdW": [2.4, 2.8, 3.0], "HSE06-D3(BJ)": [2.3, 2.7, 3.0], "spread": [1.3, 1.1, 0.8]}, "at_400_C": "By r²SCAN+rVV10, on oxidised Cu the precursor binds by 2.8 eV and stays, and is assumed to be taken up at every collision, which is an upper limit, as any barrier on its way in is left out. On SiO₂ the precursor is taken up by reacting (O–H* + MoOCl₄ → O–MoOCl₃* + HCl), at about 10^1 s⁻¹. On SiO₂ that reaction may have an easier way than the one that is given, so the rate may be too low. Its calculated uptake is at least tenfold faster on oxidised Cu by all 4 methods. It's over 1 s⁻¹ on both by all 4 methods."}, "run_times": {"about": "Measured hours of all the calculations that this pair draws on, most of which other records share. A card is a GPU.", "programs": ["dft", "dft", "PET-MAD-S 1.6.0", "simple-dftd3 1.7"], "r²SCAN+rVV10": {"core_hours": 501.12}, "rev-vdW-DF2": {"core_hours": 24.11}, "optB88-vdW": {"core_hours": 27.3}, "HSE06-D3(BJ)": {"core_hours": 137.2, "card_hours": 0.13}, "ωB97M-V": {"core_hours": 15.48, "card_hours": 0.13}, "searches, and other runs": {"core_hours": 229.99, "card_hours": 0.2}}}